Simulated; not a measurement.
{"formula": "Pd2CuAu2", "space_group": "C2/m", "property": "relaxed structure and formation energy", "method": {"name": "r²SCAN", "program": "dft", "known_error": "On alloys and other crystals with few anions or none in our tests, it missed measured formation enthalpies by 0.05 eV per atom and volumes by 1.5% on average. Its competing phases and elements may have used any of our builds. Put on one zero, their energies agreed within 0.13 meV per atom in nine of ten, but about one magnetic run in fifty ended in another state."}, "notes": ["A learned potential took the relaxation's first steps, and DFT finished it. No distortion of lower symmetry was looked for, except any that an order of spins or orbitals brings, so the crystal may be unstable against one.", "The values with spin–orbit coupling rest on a further run, with no atom moved. All the others leave it out.", "The hull is built from a list of measured and predicted phases of these elements, in the same method. Most of those were relaxed by a learned potential and then loosely by DFT, which in a few left the potential's cell as it was.", "In our tests the cohesive energies of 22 transition metals missed by 0.4 eV per atom on average, and a compound carries its elements' errors in proportion.", "The states at the Fermi level are averaged over about 0.1 eV.", "A label such as Pd1 counts that element's sites, in the structure's order.", "The formation energy is relative to fcc Pd (ferromagnetic in r²SCAN, unlike the real metal; the moments lower that metal by about 10 meV per Pd atom), fcc Cu and fcc Au.", "Our list of phases has no other structure of this formula, so none was compared."], "values": {"formation_energy_eV_per_atom": -0.105, "energy_above_hull_meV_per_atom": 28, "cohesive_energy_eV_per_atom": 3.89, "band_gap_eV": 0.0, "states_at_fermi_level_per_eV_per_atom": 0.33, "unenhanced_sommerfeld_coefficient_mJ_per_K2_per_mol_of_atoms": 0.78, "density_g_per_cm3": 14.51, "volume_Å3_per_atom": 15.34, "magnetic_order": "none", "formation_energy_with_spin_orbit_eV_per_atom": -0.114, "band_gap_with_spin_orbit_eV": 0.0, "states_at_fermi_level_with_spin_orbit_per_eV_per_atom": 0.34, "dimensions_of_bonding": 3, "is_polar": false, "nearest_neighbours_Å": {"Pd–Cu": 2.74, "Pd–Au": 2.76}, "neighbours": {"Pd1": "3 Cu (2 at 2.76 and 1 at 2.83 Å), 7 Au at 2.76 to 2.82 Å and 2 Pd at 2.78 and 2.91 Å [cuboctahedron]", "Pd2": "3 Cu (2 at 2.74 and 1 at 2.81 Å), 4 Pd (2 at 2.75, 1 at 2.78 and 1 at 2.85 Å) and 5 Au (1 at 2.76, 2 at 2.79 and 2 at 2.80 Å) [cuboctahedron]", "Cu": "6 Pd at 2.74 to 2.83 Å and 6 Au (2 at 2.77, 3 at 2.78 and 1 at 2.88 Å) [cuboctahedron]", "Au1": "5 Pd (1 at 2.77, 2 at 2.80 and 2 at 2.82 Å), 4 Au (2 at 2.78, 1 at 2.80 and 1 at 2.84 Å) and 3 Cu (2 at 2.78 and 1 at 2.88 Å) [cuboctahedron]", "Au2": "7 Pd (3 at 2.76, 2 at 2.79 and 2 at 2.80 Å), 3 Cu (2 at 2.77 and 1 at 2.78 Å) and 2 Au at 2.80 and 2.85 Å [cuboctahedron]"}, "shortest_distances_of_other_pairs_Å": {"Cu–Cu": 3.88}, "lowest_mixture_of_other_formulas": [{"formula": "Pd3Cu2Au3", "space_group": "Immm", "share_of_atoms": 0.8, "formation_energy_eV_per_atom": -0.138, "structure_is_from": "OQMD"}, {"formula": "PdAu", "space_group": "I4_1/amd", "share_of_atoms": 0.2, "formation_energy_eV_per_atom": -0.111, "structure_is_from": "our own calculations"}], "energy_above_that_mixture_meV_per_atom": 28}, "structure": {"cell": {"a": 8.855, "b": 3.878, "c": 8.935, "beta": 90.45}, "sites": [["Pd", "4i", 0.0523, 0, 0.3458], ["Pd", "4i", 0.1529, 0, 0.0514], ["Cu", "4i", 0.2515, 0, 0.7537], ["Au", "4i", 0.3486, 0, 0.4472], ["Au", "4i", 0.4485, 0, 0.1508]], "relaxed_in": "r²SCAN", "before_relaxation": {"source": "a calculated one from the Alexandria database", "space_group": "C2/m", "cell": {"a": 8.956, "b": 3.933, "c": 9.03, "beta": 90.42}, "sites": [["Pd", "4i", 0.0522, 0, 0.3458], ["Pd", "4i", 0.1528, 0, 0.0511], ["Cu", "4i", 0.2517, 0, 0.7538], ["Au", "4i", 0.3487, 0, 0.4476], ["Au", "4i", 0.4485, 0, 0.1506]]}}, "notes_on_the_results": {"notes": ["No lower state came from starting with parallel spins."]}, "run_times": {"relaxation_and_ground_state": ["The learned potential PET-MAD, first guess at the structure, which DFT may not use (10 atoms): 11 s on 4 vCPUs (Intel Xeon).", "r²SCAN single point, 2 runs (10 atoms): 13 s (192 k-points, light settings) and 14 s (72 k-points, spin-polarised) on 4 vCPUs (AMD EPYC).", "r²SCAN single point, 3 runs (10 atoms): from 11 s (192 k-points, spin-polarised, light settings) to 16 s (648 k-points) on 16 vCPUs (AMD EPYC), summing to 38 s.", "r²SCAN relaxation (10 atoms, 288 k-points, 6 steps): 14 s on 16 vCPUs (AMD EPYC).", "r²SCAN single point with band energies (10 atoms, 320 k-points, bands at 390 k-points): 23 s on 16 vCPUs (AMD EPYC).", "r²SCAN single point with density of states (10 atoms, 144 k-points, 1,152-point k-mesh for the density of states): 18 s on 16 vCPUs (AMD EPYC).", "r²SCAN+SOC single point with density of states (10 atoms, 144 k-points, 1,152-point k-mesh for the density of states): 71 s on 16 vCPUs (AMD EPYC).", "Together these used 46 vCPU-minutes."]}}